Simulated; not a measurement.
{"formula": "Ag2ZnSiTe4", "space_group": "I-4", "property": "Seebeck coefficient against doping and temperature", "of": {"carriers": "electrons"}, "method": {"name": "Boltzmann equation at a constant relaxation time, on r²SCAN's bands with spin–orbit coupling and without rVV10", "program": "The DFT code and BoltzTraP2 26.3.1", "known_error": "In our tests on 18 doped crystals with gaps under 1 eV in r²SCAN, it missed 76 measured coefficients by 24 μV/K in the median, and nine in ten by under 100."}, "notes": ["BoltzTraP2 interpolated the bands from 241 k-points that symmetry leaves distinct, and misses further points near the edges by about 1 meV.", "Each mass is that of one parabolic band with as many electrons and the same conductivity or Seebeck coefficient. Those are of the electrons alone, and count the undoped crystal's own among them.", "The values without an axis are for grains of all orientations side by side.", "While one sign of carrier conducts, the coefficient depends on how the relaxation time changes with energy, and not on its length. The second set of values has scattering in proportion to the density of states, which in doped crystals missed measurements by more, nearly always falling short, and sometimes had the wrong sign.", "Doping only moves the Fermi level in the static crystal's bands, which is crude at 10²¹ per cm³. Phonon drag and polarons are left out, and whether the crystal can be so doped or so heated isn't calculated.", "The remaining notes are on the crystal's structure and ground state.", "r²SCAN+rVV10 puts Cu's and Ag's filled d levels too high, so such a compound's gap is typically 0.6 to 1.1 eV too narrow, and can close.", "With spin–orbit coupling a gap in r²SCAN+rVV10 is usually too narrow, so it needn't be nearer the real one than the gap without."], "caution": "Some of these results are doubtful; see the notes after them.", "values": {"net_doping_per_cm3": [1e+18, 1e+19, 1e+20, 1e+21], "seebeck_coefficient_microvolt_per_K": {"300 K": [-259, -145, -79, -36], "600 K": [-451, -276, -148, -66], "900 K": [-552, -372, -207, -89]}, "seebeck_coefficient_with_scattering_by_density_of_states_microvolt_per_K": {"300 K": [-168, -11, -5, 16], "600 K": [-295, -112, -3, 23], "900 K": [-390, -201, -43, 21]}, "seebeck_coefficient_by_axis_microvolt_per_K": {"a": {"300 K": [-262, -150, -83, -41], "600 K": [-461, -286, -156, -74], "900 K": [-566, -385, -219, -97]}, "c": {"300 K": [-252, -133, -69, -8], "600 K": [-429, -253, -123, -27], "900 K": [-514, -337, -171, -47]}}, "conductivity_over_relaxation_time_1e18_per_ohm_m_s": {"300 K": [0.19, 1.4, 8.3, 36], "600 K": [0.11, 0.99, 7.0, 34], "900 K": [0.071, 0.68, 5.6, 31]}, "conductivity_over_relaxation_time_by_axis_1e18_per_ohm_m_s": {"a": {"300 K": [0.19, 1.4, 9.0, 45], "600 K": [0.11, 1.0, 7.8, 43], "900 K": [0.079, 0.75, 6.4, 39]}, "c": {"300 K": [0.19, 1.4, 6.8, 16], "600 K": [0.099, 0.87, 5.5, 16], "900 K": [0.057, 0.53, 4.0, 15]}}, "undoped_seebeck_coefficient_microvolt_per_K": {"600 K": -308, "900 K": -134}, "undoped_seebeck_coefficient_with_scattering_by_density_of_states_microvolt_per_K": {"600 K": -690, "900 K": -415}, "undoped_seebeck_coefficient_by_axis_microvolt_per_K": {"a": {"600 K": -357, "900 K": -184}, "c": {"600 K": -208, "900 K": -17}}, "undoped_conductivity_over_relaxation_time_1e18_per_ohm_m_s": {"600 K": 0.00027, "900 K": 0.012}, "undoped_conductivity_over_relaxation_time_by_axis_1e18_per_ohm_m_s": {"a": {"600 K": 0.00027, "900 K": 0.013}, "c": {"600 K": 0.00026, "900 K": 0.011}}, "undoped_carriers_of_each_sign_per_cm3": {"600 K": 1600000000000000.0, "900 K": 1.1e+17}, "fermi_level_above_the_conduction_band_bottom_eV": {"300 K": [0.0, 0.09, 0.2, 0.42], "600 K": [-0.11, 0.02, 0.17, 0.41], "900 K": [-0.26, -0.08, 0.11, 0.38]}, "conductivity_mass_in_electron_masses": {"300 K": [0.15, 0.2, 0.34, 0.79], "600 K": [0.26, 0.29, 0.4, 0.83], "900 K": [0.4, 0.42, 0.5, 0.91]}, "seebeck_mass_in_electron_masses": {"300 K": [0.16, 0.27, 0.59, 1.2], "600 K": [0.36, 0.42, 0.64, 1.1], "900 K": [0.58, 0.6, 0.73, 1.1]}, "highest_power_factor_over_relaxation_time_1e10_W_per_m_K2_s": {"300 K": 5.3, "600 K": 16, "900 K": 28}, "doping_at_that_power_factor_per_cm3": {"300 K": 8e+19, "600 K": 2e+20, "900 K": 4e+20}, "seebeck_coefficient_at_that_power_factor_microvolt_per_K": {"300 K": -88, "600 K": -116, "900 K": -134}, "with_a_coefficient_of_at_least_100_microvolt_per_K": {"highest_power_factor_over_relaxation_time_1e10_W_per_m_K2_s": {"300 K": 5.2}, "doping_at_that_power_factor_per_cm3": {"300 K": 5e+19}, "seebeck_coefficient_at_that_power_factor_microvolt_per_K": {"300 K": -100}}, "gap_of_these_bands_eV": 0.95}, "structure": {"cell": {"a": 6.303, "c": 11.816}, "sites": [["Ag", "2a", 0, 0, 0], ["Ag", "2c", 0, 0.5, 0.25], ["Zn", "2b", 0, 0, 0.5], ["Si", "2d", 0, 0.5, 0.75], ["Te", "8g", 0.2243, 0.2593, 0.6269]], "relaxed_in": "r²SCAN+rVV10", "starting_structure": "a calculated one, made by putting other elements into a structure from the Materials Project or the Crystallography Open Database and relaxing it with the learned potential PET-OMat"}, "ground_state": {"method": "r²SCAN+rVV10", "program": "dft", "energy_above_hull_meV_per_atom": 1, "magnetic_order": "none"}, "notes_on_the_results": {"notes": ["The undoped crystal's own electrons and holes change the coefficient by 10 μV/K or more up to 10¹⁸ per cm³ at 900 K, and the second set's often at heavier doping and lower temperature too. Those values hang on the gap, and on giving electrons and holes the same relaxation time. r²SCAN usually makes a gap too narrow. HSE06 gives these bands a gap of 1.38 eV.", "The bands have a gap of 0.95 eV, against a gap of 1.12 eV without spin–orbit coupling.", "Within 0.3 eV of their bottom, the conduction bands have minima at Γ (one valley) and at the zone-boundary point k = (0.5, 0.5, 0) (2 valleys, 0.12 eV higher). Here k is in the reciprocal axes of the conventional cell. Valleys with a barrier of under 15 meV between them count as one.", "The undoped values hang on the gap, and the coefficient above all on the assumption that electrons and holes have the same relaxation time. At 600 K they hold only for a perfect crystal, since a real one's defects can outnumber so few carriers. At 300 K the gap is too wide for the sums to give them.", "The highest power factor is sought among the dopings of 10¹⁷ to 10²¹ per cm³ that give the coefficient the carriers' own sign, and leave the Fermi level within 0.5 eV of the gap. At 300 K its coefficient is under 100 μV/K in size, so the carriers' own conduction of heat would leave a poor thermoelectric."]}, "run_times": {"this_property": ["r²SCAN single point (8 atoms, 36 k-points): 6 s on 4 vCPUs (Intel Xeon 6975P-C).", "r²SCAN single point (8 atoms, 200 k-points): 9 s on 16 vCPUs (Intel Xeon).", "r²SCAN single point with band energies, 2 runs (8 atoms, 36 k-points): 11 s (bands at 18 k-points) and 20 s (bands at 62 k-points) on 4 vCPUs (Intel Xeon Platinum 8488C).", "r²SCAN+SOC single point with band energies, 2 runs (8 atoms, 36 k-points): 38 s (bands at 18 k-points) and 1.8 min (bands at 34 k-points) on 4 vCPUs (Intel Xeon).", "r²SCAN+SOC single point with band energies, 2 runs (8 atoms, 36 k-points): 27 s (bands at 112 k-points) and 46 s (bands at 113 k-points) on 16 vCPUs (AMD EPYC).", "BoltzTraP2, band interpolation and Boltzmann transport (8 atoms, 10 bands, 241 irreducible k-points): 13 s on 4 vCPUs (AMD EPYC).", "BoltzTraP2, band interpolation and search for valleys (8 atoms, 10 bands, 241 irreducible k-points): 16 s on 4 vCPUs (AMD EPYC).", "Together these used 36 vCPU-minutes."]}}